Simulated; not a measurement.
{"formula": "BaV2F6", "space_group": "P-31m", "property": "Bader charges", "method": {"name": "r²SCAN+U (U = 1 eV on V), with Bader's analysis of the density", "program": "our DFT code", "known_error": "In our tests on over 100 crystals, our DFT code's and VASP's mean charges of an element differed by 0.01 e in the median, and by about 0.3 e at most, in perchlorates, where our DFT code's match a calculation with all the electrons."}, "notes": ["A Bader charge is not an oxidation state: in a salt it's usually smaller, and in an alloy it also counts how the atoms share the space.", "Our own script averages the atoms' charges, and gives any maximum of the density on a bond between two like atoms of a non-metal or metalloid to those atoms.", "The remaining notes are on the crystal's structure and ground state.", "In our tests on five chlorides and bromides, the gap in r²SCAN with a U was up to 1.5 eV too narrow. We have tested no fluoride, whose gap may be several eV too narrow.", "r²SCAN+U can choose the wrong magnetic order, or give one to a crystal that really has none."], "values": {"mean_charges_e": {"Ba": 1.76, "V": 1.61, "F": -0.83}, "mean_basin_volumes_Å3": {"Ba": 26.3, "V": 10.4, "F": 16.1}}, "structure": {"cell": {"a": 5.463, "c": 5.656}, "sites": [["Ba", "1a", 0, 0, 0], ["V", "2d", "1/3", "2/3", 0.5], ["F", "6k", 0.3648, 0, 0.2957]], "relaxed_in": "r²SCAN+U (U = 1 eV on V)", "starting_structure": "a calculated one from the Alexandria database"}, "ground_state": {"method": "r²SCAN+U", "program": "our DFT code", "energy_above_hull_meV_per_atom": 27, "magnetic_order": "antiferromagnetic"}, "run_times": {"this_property": ["Our DFT code, r²SCAN+U single point with Bader charges (9 atoms, 7×7×7 k-mesh, spin-polarised): 56 s on 4 vCPUs (AMD EPYC)."]}}